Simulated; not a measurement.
{"formula": "Te2O3F2", "space_group": "P-1", "property": "one free layer's structure and bands, and the energy to peel it off the crystal", "method": {"name": "r²SCAN+rVV10, with HSE06 for the gap that is marked so", "program": "dft", "known_error": "In our tests its exfoliation energies lay within the wide scatter of measurements for three crystals and 35% under the one measurement for a fourth, the gaps of 11 monolayers were on average a fifth narrower than tunnelling spectra give on a substrate (which itself narrows them), and the ionisation energies of three dichalcogenides were within 0.15 eV of the usual values on a substrate, so that with the narrow gaps their affinities came out 0.4 to 0.6 eV too large, while wide-gap BN's ionisation energy was 1.5 eV too small. Those tests were all without HSE06."}, "notes": ["Here k is in the reciprocal vectors of the layer's cell.", "The layer's other figures leave out spin–orbit coupling.", "The shortest contact between the crystal's layers is F–F.", "The layer was relaxed with about 14 Å of vacuum between its images, keeping its symmetry, and wasn't tested for distortions or unstable vibrations. Its cell is converged to about 0.3% by its stress, with any steps made between relaxations in fixed cells.", "The space group and the ground state are the bulk crystal's, as are the sizes of the errors in the later notes, though their warnings about the method hold for the layer too.", "The remaining notes are on the crystal's structure and ground state.", "The gap in r²SCAN+rVV10 is typically 20 to 30% too narrow, by our tests."], "caution": "Some of these results are doubtful; see the notes after them.", "values": {"exfoliation_energy_meV_per_Å2": 36.1, "exfoliation_energy_meV_per_atom": 81, "layer_band_gap_eV": 4.02, "layer_gap_is_direct": null, "layer_least_direct_gap_eV": 4.1, "layer_least_direct_gap_at": "a point near k = (0.12, −0.03)", "layer_band_gap_hse06_eV": 4.85, "layer_band_gap_with_spin_orbit_eV": 3.95, "layer_ionisation_energy_eV": 7.56, "layer_electron_affinity_eV": 3.54, "layer_magnetic_order": "none", "layer_thickness_between_outermost_nuclei_Å": 6.04, "layer_strain_when_freed_percent": {"least": -0.6, "greatest": 0.3}, "layer_spacing_in_the_crystal_Å": 6.29, "shortest_contact_between_layers_Å": 2.76}, "structure": {"free_layer": {"layer_group_in_its_standard_setting": "p-1", "cell": {"a": 5.046, "b": 6.238, "gamma": 92.87}, "columns": ["element", "x", "y", "height_Å"], "atoms": [["Te", 0.4876, 0.0692, -1.564], ["Te", 0.9818, 0.6429, -1.337], ["Te", 0.0182, 0.3571, 1.337], ["Te", 0.5124, 0.9308, 1.564], ["O", 0.1558, 0.9241, -1.858], ["O", 0.6494, 0.8638, -0.445], ["O", 0.8887, 0.3279, -0.421], ["O", 0.1113, 0.6721, 0.421], ["O", 0.3505, 0.1362, 0.445], ["O", 0.8442, 0.0759, 1.858], ["F", 0.6343, 0.9061, -3.021], ["F", 0.3047, 0.5106, -1.892], ["F", 0.6953, 0.4894, 1.892], ["F", 0.3657, 0.0939, 3.021]], "relaxed_in": "r²SCAN+rVV10"}, "bulk_crystal": {"cell": {"a": 5.072, "b": 6.225, "c": 6.821, "alpha": 98.32, "beta": 110.6, "gamma": 92.58}, "sites": [["Te", "2i", 0.1189, 0.4026, 0.2151], ["Te", "2i", 0.3639, 0.028, 0.7552], ["O", "2i", 0.0103, 0.8726, 0.7044], ["O", "2i", 0.14, 0.6838, 0.0665], ["O", "2i", 0.3874, 0.1504, 0.07], ["F", "2i", 0.1763, 0.4606, 0.708], ["F", "2i", 0.3897, 0.802, 0.5223]], "relaxed_in": "r²SCAN+rVV10", "starting_structure": "a calculated one from the Materials Project"}}, "ground_state": {"method": "r²SCAN+rVV10", "program": "dft", "energy_above_hull_meV_per_atom": 0, "magnetic_order": "none"}, "notes_on_the_results": {"notes": ["The layer's gap comes out indirect, with its valence top at Γ and its conduction bottom at a point near k = (0.17, −0.03), but by under 0.1 eV, too little for the method to settle.", "In HSE06, by the DFT code, at the same positions and without spin–orbit coupling, the layer's gap is 4.85 eV, direct or nearly so. The crystal's gap in HSE06 is 4.66 eV.", "In the DFT code's r²SCAN+rVV10, the layer's gap is 3.95 eV with spin–orbit coupling and 4.02 eV without."]}, "run_times": {"this_property": ["r²SCAN+rVV10 single point, 3 runs (14 atoms, 100 k-points): 5 to 20 s each on 16 vCPUs, summing to 32 s.", "r²SCAN+rVV10 single point, 3 runs (14 atoms, cell with vacuum): from 17 s (12 k-points) to 39 s (20 k-points) on 4 vCPUs, summing to 77 s.", "r²SCAN+rVV10 relaxation in a fixed cell, 5 runs (14 atoms, 20 k-points, cell with vacuum): from 27 s (5 steps) to 3.9 min (9 steps) on 16 vCPUs, summing to 6.6 min.", "r²SCAN+rVV10 single point with band energies, 4 runs (14 atoms, cell with vacuum): from 10 s (20 k-points, bands at 32 k-points) to 18 s (16 k-points, bands at 32 k-points) on 16 vCPUs (AMD EPYC), summing to 57 s.", "HSE06 single point with band energies (14 atoms, 12 k-points, bands at 6 k-points, cell with vacuum): 1.7 min on 32 vCPUs (Intel Xeon).", "HSE06 single point with band energies (14 atoms, 36 k-points, bands at 6 k-points): 87 s on 16 vCPUs (AMD EPYC).", "r²SCAN+rVV10+SOC single point with band energies (14 atoms, 12 k-points, bands at 15 k-points, cell with vacuum): 67 s on 16 vCPUs (AMD EPYC).", "Together these used 3.8 vCPU-hours."]}}